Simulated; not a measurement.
{"formula": "ScFe2", "space_group": "P6_3/mmc", "property": "relaxed structure and formation energy", "method": {"name": "r²SCAN", "program": "dft", "known_error": "On magnetic metals in our tests, it missed measured formation enthalpies by 0.08 eV per atom and volumes by 2% on average. Its competing phases and elements may have used one too. Put on one zero, their energies agreed within 0.13 meV per atom in nine of ten, but about one magnetic run in fifty ended in another state."}, "notes": ["A learned potential took the relaxation's first steps, and DFT finished it. No distortion of lower symmetry was looked for, except any that an order of spins or orbitals brings, so the crystal may be unstable against one.", "The hull is built from a list of measured and predicted phases of these elements, in the same method. Most of those were relaxed by a learned potential and then loosely by DFT, which in a few left the potential's cell as it was.", "In our tests the cohesive energies of 22 transition metals missed by 0.4 eV per atom on average, and a compound carries its elements' errors in proportion.", "The states at the Fermi level are averaged over about 0.1 eV.", "A label such as Sc1 counts that element's sites, in the structure's order.", "The formation energy is relative to hcp Sc (ferromagnetic in r²SCAN, unlike the real metal; the moments lower that metal by about 40 meV per Sc atom) and ferromagnetic bcc Fe.", "The relaxed crystal is itself among the listed phases, one from the Materials Project.", "r²SCAN puts the magnetic metals Cr, Fe and Co too low in energy beside many of their compounds, so one that has been made can seem unstable, most of all where that element is among its competing phases. In our tests, the formation energies of CoSb, Co₂P, Zr₂Co, HfCo₂, FeGe, FeSi and Cr₃Si lay about 0.1 to 0.2 eV per atom above measured ones, but those of Pt's alloys with Cr or Fe (CrPt₃, FePt, FePt₃ and Fe₃Pt) lay about as far below.", "r²SCAN can give a metal moments that are too large, or that the real one lacks, and can choose the wrong order."], "values": {"formation_energy_eV_per_atom": -0.157, "energy_above_hull_meV_per_atom": 8, "cohesive_energy_eV_per_atom": 4.61, "band_gap_eV": 0.0, "states_at_fermi_level_per_eV_per_atom": 0.6, "unenhanced_sommerfeld_coefficient_mJ_per_K2_per_mol_of_atoms": 1.42, "density_g_per_cm3": 5.96, "volume_Å3_per_atom": 14.55, "magnetic_order": "ferrimagnetic", "kind_of_order_is_decided_in_this_method": true, "net_moment_μB_per_formula_unit": 3.37, "dimensions_of_bonding": 3, "is_polar": false, "nearest_neighbours_Å": {"Fe–Fe": 2.48, "Sc–Fe": 2.92}, "neighbours": {"Sc1": "12 Fe at 2.92 Å and 4 Sc (1 at 3.04 and 3 at 3.05 Å)", "Sc2": "12 Fe at 2.92 Å and 4 Sc at 3.05 Å", "Fe1": "6 Fe (3 at 2.48 and 3 at 2.50 Å) and 6 Sc at 2.92 Å [icosahedron]", "Fe2": "6 Fe (2 at 2.48 and 4 at 2.49 Å) and 6 Sc at 2.92 Å [icosahedron]", "Fe3": "6 Fe (4 at 2.49 and 2 at 2.50 Å) and 6 Sc at 2.92 Å [icosahedron]"}, "lowest_mixture_of_other_formulas": [{"formula": "Sc6Fe23", "space_group": "Fm-3m", "share_of_atoms": 0.841, "formation_energy_eV_per_atom": -0.105, "structure_is_by_analogy": true}, {"formula": "Sc", "share_of_atoms": 0.159}], "energy_above_that_mixture_meV_per_atom": -68}, "measured": ["Measured on ScFe2 (Fd-3m): volume 14.53 Å³/atom (diffraction)."], "structure": {"cell": {"a": 4.981, "c": 16.254}, "sites": [["Sc", "4e", 0, 0, 0.0935], ["Sc", "4f", "1/3", "2/3", 0.1563], ["Fe", "4f", "1/3", "2/3", 0.6243], ["Fe", "6g", 0.5, 0, 0], ["Fe", "6h", 0.8335, 0.667, 0.25]], "relaxed_in": "r²SCAN", "before_relaxation": {"source": "a calculated one from the Materials Project", "space_group": "P6_3/mmc", "cell": {"a": 4.937, "c": 16.088}, "sites": [["Sc", "4e", 0, 0, 0.0935], ["Sc", "4f", "1/3", "2/3", 0.1564], ["Fe", "4f", "1/3", "2/3", 0.6247], ["Fe", "6g", 0.5, 0, 0], ["Fe", "6h", 0.8343, 0.6686, 0.25]]}}, "notes_on_the_results": {"notes": ["The crystal lies 8 meV per atom above another structure of this formula, a measured one (COD 1523284) in space group Fd-3m. That structure has a formation energy of −0.164 eV per atom and 14.5 Å³ per atom, and is listed with 6 atoms in its primitive cell. On its own mesh of k-points, that structure's gap is zero in r²SCAN."]}, "run_times": {"relaxation_and_ground_state": ["r²SCAN single point (24 atoms, 50 k-points, spin-polarised): 72 s on 4 vCPUs (AMD EPYC).", "r²SCAN single point, 3 runs (24 atoms, 192 k-points, spin-polarised, light settings): 32 s to 5.4 min each on 16 vCPUs (AMD EPYC), summing to 9.2 min.", "r²SCAN single point, 3 runs (24 atoms, 192 k-points, spin-polarised, light settings): 3.8 to 9.5 min each on 32 vCPUs (AMD EPYC), summing to 18 min.", "r²SCAN relaxation, 2 runs (spin-polarised): 35 s (24 atoms, 192 k-points, 6 steps) and 3.4 min (48 atoms, 64 k-points, 7 steps) on 16 vCPUs (AMD EPYC).", "r²SCAN single point (24 atoms, 192 k-points, light settings): 23 s on 4 vCPUs (AMD EPYC).", "r²SCAN single point, 7 runs (spin-polarised): from 10 s (24 atoms, 192 k-points, light settings) to 2.5 min (48 atoms, 150 k-points) on 16 vCPUs (AMD EPYC), summing to 6.5 min.", "r²SCAN single point, with its SCF unconverged, 3 runs (24 atoms, 192 k-points, spin-polarised, light settings): 3.9 to 4.4 min each on 16 vCPUs (AMD EPYC), summing to 13 min.", "r²SCAN relaxation, with its SCF unconverged (24 atoms, 192 k-points, spin-polarised): 8.4 min on 16 vCPUs (AMD EPYC).", "r²SCAN relaxation (24 atoms, 192 k-points, spin-polarised, 2 steps): 11 min on 32 vCPUs (AMD EPYC).", "r²SCAN single point with band energies (24 atoms, 300 k-points, bands at 78 k-points, spin-polarised): 57 s on 16 vCPUs (AMD EPYC).", "Together these used 27 vCPU-hours."]}}